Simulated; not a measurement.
{"molecule": "W(NtBu)(NMe2)", "what": "The cross section and rate for the ionisation of (tert-butylimido)(dimethylamido)tungsten by electrons, with its polarisability, in the gas", "formula": "C6H15N2W", "ligands": {"NtBu": "tert-butylimido", "NMe2": "dimethylamido"}, "about": "Each species is calculated as one molecule in vacuum, in its lowest form found. Molecules are chosen to fill series, and some have never been made.", "series": ["The ions of M(NtBu)(NMe2), in the gas", "The ions of W(NtBu)ₙ(NMe2), in the gas", "The ions of W(NtBu)(NMe2)ₙ, in the gas"], "method": {"structure": "The lowest form found of the neutral, a quartet, from starts that the learned potential OrbMol-v2 proposed. It was relaxed in ωB97X-D3(BJ), in PySCF.", "cross_section": "The binary-encounter-Bethe (BEB) model of Kim and Rudd (Phys. Rev. A 50, 3954), a formula with no fitted constant, on the binding and kinetic energies of Hartree–Fock orbitals from PySCF 2.15.1. Those are in def2-TZVP. The level with the largest share (74%) of the orbital that ωB97X-D3(BJ)'s ion lacks is moved to ωB97M-V's vertical ionisation energy, as is any that lies above that, and the others keep Hartree–Fock's energies, which are often too deep. The rates depend strongly on those levels, so they're rougher than the peak. It's the total over all the ions that a collision gives, but leaves out excitation followed by autoionisation. Orbitals of like energies are listed together. Atoms beyond Ne have that basis uncontracted, and SBKJC core potentials, after Huo and Kim (Chem. Phys. Lett. 319, 576). Ionisation from those cores is left out.", "on_G₀W₀'s_levels": "The same sum, on ωB97X-D3(BJ)'s orbitals in that basis, with their binding energies from PySCF's G₀W₀ (density-fitted, by analytic continuation), and with no level moved. Each estimates a band of the photoelectron spectrum, without spin–orbit coupling, though beyond about 20 eV a real band often breaks up into satellites. Levels that DFT puts deeper than 40 eV only keep DFT's energies, and are marked so. A level's make-up is Löwdin's, in the free atoms' orbitals. Each spin has levels of its own, which only roughly stand for the ion's multiplets.", "dipole_and_polarisability": "ωB97M-V without its VV10 term, in PySCF, with all electrons in x2c-TZVPPall and diffuse functions. The polarisability is the electronic part alone, from the dipole in small static fields."}, "checks_against_measurements": ["On 1 measured peak cross section of a transition metal's compound, BEB on Hartree–Fock's levels is off by 0.30 Å² (2.0%), but that is too few to judge. BEB on G₀W₀'s levels is off by 9.7%.", "The rates, and the cross sections away from the peak, aren't checked.", "On 23 measured first photoelectron bands of transition metals' compounds (mostly closed shells), G₀W₀ is off by a mean of 0.25 eV (2.6%) and at most 0.7 eV, which passes the limit of 5% that was set beforehand. Their deeper levels aren't checked.", "On 16 measured polarisabilities (of hydrides, halides, three metallocenes and OsO4), ωB97M-V is off by a mean of 0.31 Å³ (3.6%), which passes the limit of 6% that was set beforehand, as do its trends. It had no case like this one, so this counts as unchecked."], "doubts": ["Some of these results are doubtful; see the notes after them."], "vertical_ionisation_energy_eV": {"ωB97M-V": 7.0, "PBE0-D3(BJ)": 6.84, "r²SCAN-D4": 6.71, "B2GP-PLYP-D3(BJ)": 7.18}, "Hartree–Fock_orbitals_[binding_eV,kinetic_eV,electrons]": [[7.8, 37.8, 1, "moved to the ionisation energy"], [8.6, 33.7, 1], [9.1, 30.6, 1], [9.9, 41.7, 1], [10.1, 42.5, 2], [10.6, 37.0, 1], [10.6, 44.5, 1], [10.9, 42.1, 1], [12.6, 40.9, 2], [12.7, 33.3, 1], [13.0, 36.3, 2], [13.1, 33.5, 1], [13.6, 37.5, 2], [13.7, 28.4, 2], [14.3, 33.2, 2], [14.6, 27.0, 4], [14.9, 27.4, 2], [16.2, 26.9, 4], [16.4, 33.1, 2], [16.7, 32.3, 2], [17.0, 26.2, 2], [17.6, 30.4, 2], [19.7, 41.1, 2], [22.7, 39.8, 2], [25.1, 34.7, 4], [25.7, 46.5, 1], [26.1, 37.2, 2], [26.9, 46.7, 1], [30.7, 40.3, 1], [31.5, 45.4, 1], [32.3, 47.2, 2], [50.0, 51.2, 2], [52.2, 48.7, 1], [55.2, 48.9, 3], [91.6, 36.9, 1], [94.7, 36.1, 1], [305.7, 435.9, 12], [422.6, 601.9, 4]], "BEB_cross_section_Å²": {"8 eV": 0.137, "10 eV": 0.628, "12 eV": 1.74, "15 eV": 4.07, "20 eV": 9.5, "30 eV": 17.4, "50 eV": 24.0, "70 eV": 25.4, "100 eV": 24.7, "200 eV": 19.7, "500 eV": 11.5, "1000 eV": 7.0}, "its_peak": {"eV": 74, "Å²": 25.4}, "BEB_rate_coefficient_for_Maxwellian_electrons_m³_per_s": {"kT = 2 eV": {"value": 1e-15, "with_the_methods'_highest_and_lowest_ionisation_energies": [9.5e-16, 1.1e-15]}, "kT = 3 eV": {"value": 6.4e-15, "with_the_methods'_highest_and_lowest_ionisation_energies": [6.2e-15, 6.7e-15]}, "kT = 5 eV": {"value": 3.7e-14, "with_the_methods'_highest_and_lowest_ionisation_energies": [3.6e-14, 3.7e-14]}, "kT = 10 eV": {"value": 1.8e-13, "with_the_methods'_highest_and_lowest_ionisation_energies": [1.8e-13, 1.8e-13]}}, "on_G₀W₀'s_levels": {"G₀W₀_levels_[binding_eV,kinetic_eV,electrons,make-up]": [[7.0, 42.0, 1, "56% W 5d, 32% N 2p"], [7.4, 38.5, 1, "69% W 5d"], [7.9, 29.1, 1, "55% W 5d, 42% W 6s"], [8.4, 42.1, 1, "73% N 2p"], [8.7, 41.2, 1, "44% N 2p, 42% W 5d"], [8.9, 44.0, 1, "63% N 2p"], [9.1, 42.7, 1, "52% N 2p, 25% W 5d"], [9.5, 40.6, 1, "48% N 2p, 27% W 5d"], [9.8, 39.7, 1, "40% N 2p, 35% W 5d"], [11.4, 42.6, 2, "40% C 2p, 30% N 2p"], [11.9, 34.5, 3, "58% C 2p, 27% H 1s"], [11.9, 37.4, 1, "47% C 2p, 24% H 1s"], [12.6, 36.8, 2, "43% C 2p, 27% H 1s"], [12.8, 30.7, 2, "54% C 2p, 38% H 1s"], [13.4, 33.7, 2, "51% C 2p, 33% H 1s"], [13.7, 27.4, 4, "58% C 2p, 34% H 1s"], [14.1, 28.0, 2, "59% C 2p, 38% H 1s"], [14.9, 27.4, 4, "65% C 2p, 24% H 1s"], [15.0, 33.6, 2, "50% C 2p, 22% H 1s"], [15.4, 34.0, 2, "48% C 2p, 26% N 2p"], [15.7, 26.5, 2, "52% C 2p, 25% H 1s"], [16.1, 30.7, 2, "49% C 2p, 22% H 1s"], [17.4, 41.6, 2, "28% C 2p, 21% H 1s"], [20.2, 40.9, 2, "31% H 1s, 23% C 2s"], [22.1, 35.5, 4, "47% C 2s, 32% H 1s"], [22.5, 47.0, 2, "29% N 2s, 27% C 2s"], [23.1, 39.1, 2, "44% C 2s, 29% H 1s"], [26.2, 42.6, 2, "48% C 2s, 22% N 2s"], [27.5, 47.9, 2, "43% N 2s, 26% C 2s"], [46.5, 50.7, 2, "100% W 5p", "DFT's"], [48.4, 49.4, 3, "98% W 5p", "DFT's"], [49.0, 49.0, 1, "95% W 5p", "DFT's"], [83.6, 37.1, 2, "97% W 5s", "DFT's"], [279.7, 435.5, 12, "99% C 1s", "DFT's"], [391.5, 601.4, 4, "100% N 1s", "DFT's"]], "BEB_cross_section_Å²": {"8 eV": 0.212, "10 eV": 1.38, "12 eV": 2.97, "15 eV": 6.31, "20 eV": 12.9, "30 eV": 21.8, "50 eV": 28.6, "70 eV": 29.8, "100 eV": 28.7, "200 eV": 22.4, "500 eV": 13.0, "1000 eV": 7.87}, "its_peak": {"eV": 70, "Å²": 29.8}, "BEB_rate_coefficient_for_Maxwellian_electrons_m³_per_s": {"kT = 2 eV": 1.7e-15, "kT = 3 eV": 1e-14, "kT = 5 eV": 5.2e-14, "kT = 10 eV": 2.3e-13}, "agreement": "Its first level, at 6.97 eV, is within 1% of ωB97M-V's vertical ionisation energy without its spin–orbit shift. Its peak is 17% above that on Hartree–Fock's levels, and its rate at kT = 3 eV is 56% above theirs."}, "in_ωB97M-V": {"dipole_moment_D": 2.15, "mean_polarisability_Å³": 22.0}, "atoms_in_ωB97X-D3(BJ)_Å": "W 0.000 0.000 0.000; C 1.832 3.304 1.295; C 1.912 1.824 1.698; C 1.769 1.682 3.220; C 3.245 1.220 1.233; N 0.821 1.119 1.068; H 2.640 3.884 1.771; H 1.922 3.408 0.203; H 0.865 3.730 1.602; H 0.802 2.090 3.551; H 1.810 0.620 3.510; H 2.576 2.220 3.742; H 3.342 1.306 0.138; H 4.101 1.737 1.698; H 3.295 0.153 1.502; C 1.441 -1.921 -2.078; N 0.294 -1.362 -1.404; C -0.982 -1.910 -1.838; H 1.395 -1.745 -3.170; H 2.364 -1.460 -1.696; H 1.512 -3.014 -1.919; H -1.171 -1.728 -2.913; H -1.816 -1.432 -1.281; H -1.055 -2.998 -1.649", "notes_on_the_results": {"doubts": ["The doublet of W(NtBu)(NMe2) lies too close to its quartet to be sure of its spin.", "In ωB97M-V, W(NtBu)(NMe2)⁺ at the neutral's structure is a mixture of spins (⟨S²⟩ is 2.17, against 2.00 for a pure triplet), and no energy is corrected for that."]}, "run_times": ["ωB97X-D3(BJ) relaxations of a neutral species, with its vibrations, and its single points in four functionals and with spin–orbit coupling, and its ions at that structure, its Hartree–Fock orbitals and its dipole in small fields, in PySCF (24 atoms): 4,529 s on 16 vCPUs (Intel Xeon).", "ωB97X-D3(BJ) single points of a neutral and its cation, with the neutral's Hartree–Fock orbitals and G0W0 levels, in PySCF (24 atoms): 363 s on 16 vCPUs (AMD EPYC)."]}